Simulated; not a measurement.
{"formula": "Y2RuGe", "space_group": "P2_1/m", "property": "electric field gradients and quadrupole couplings", "method": {"name": "r²SCAN", "program": "dft", "known_error": "In our tests on 74 crystals, 83 quadrupole couplings of various elements lay typically 10% from the measured ones, and within 25% four times in five, though small ones can be far off."}, "notes": ["The gradients are for atoms at rest. Vzz is the tensor's principal value of largest size. A coupling is the size of eQVzz/h, for the isotope's tabulated quadrupole moment Q (Stone, IAEA, INDC(NDS)-0833, 2021). A site's number counts its element's sites in the structure's order."], "caution": "Some of these results are doubtful; see the notes after them.", "values": {"sites": {"Y1": {"Vzz_1e21_V_per_m2": -4.59, "asymmetry": 0.35}, "Y2": {"Vzz_1e21_V_per_m2": 3.57, "asymmetry": 0.9}, "Ru": {"Vzz_1e21_V_per_m2": -13.7, "asymmetry": 0.41, "isotope": "101Ru", "quadrupole_coupling_size_MHz": 153, "highest_NQR_line_MHz": 44.4}, "Ge": {"Vzz_1e21_V_per_m2": -2.82, "asymmetry": 0.91, "Vzz_axis": "at 52° to its shortest bond (to Ru)", "isotope": "73Ge", "quadrupole_coupling_size_MHz": 13.4, "highest_NQR_line_MHz": 2.07}}}, "structure": {"cell": {"a": 6.019, "b": 3.68, "c": 8.454, "beta": 108.06}, "sites": [["Y", "2e", 0.2001, 0.25, 0.4175], ["Y", "2e", 0.7272, 0.25, 0.9439], ["Ru", "2e", 0.1183, 0.25, 0.7838], ["Ge", "2e", 0.6352, 0.25, 0.2838]], "relaxed_in": "r²SCAN", "starting_structure": "a calculated one from the Alexandria database"}, "ground_state": {"method": "r²SCAN", "program": "dft", "energy_above_hull_meV_per_atom": 70, "magnetic_order": "none"}, "notes_on_the_results": {"notes": ["By Löwdin's projections, Ge's p orbital along the axis of Vzz holds 1.10 electrons, and the two across it 1.03 each on average. These counts move charge from anions to cations, so they compare only between sites with like neighbours, and to about 0.03 electron. In our tests an imbalance of under 0.2 electron followed the gradient poorly.", "At Y1, Y2 and Ru, a coarser mesh of k-points may change the gradient by up to a quarter, or by 0.04 × 10²¹ V/m² where it is small.", "Where the asymmetry is near 1, Vzz's sign and axis say little."]}, "run_times": {"this_property": ["r²SCAN single point with electric field gradients, 2 runs (8 atoms): 17 s (2,112 k-points) and 29 s (1,056 k-points) on 16 vCPUs.", "r²SCAN single point (8 atoms, 486 k-points): 23 s on 16 vCPUs (Intel Xeon).", "Together these used 18 vCPU-minutes."]}}